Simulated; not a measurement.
{"formula": "Sr2Fe2(PO4)3F2", "space_group": "P-1", "property": "electric field gradients and quadrupole couplings", "method": {"name": "r²SCAN+U (U = 2.5 eV on Fe)", "program": "dft", "known_error": "In our tests on 74 crystals, none a known magnet or with a U, 83 quadrupole couplings lay typically 10% from the measured ones, but small ones can be far off, and in four salts with nearly degenerate d orbitals Fe's Mössbauer splittings were mostly 1.6 to 3 times too large."}, "notes": ["The gradients are for atoms at rest. Vzz is the tensor's principal value of largest size. A coupling is the size of eQVzz/h, for the isotope's tabulated quadrupole moment Q (Stone, IAEA, INDC(NDS)-0833, 2021). A site's number counts its element's sites in the structure's order.", "The gradients are those of the magnetic state, whose order, uneven filling of the orbitals or slight distortion can give a site a gradient or an asymmetry that the structure's symmetry forbids. Where it makes a site's atoms differ, the largest is given. An NQR line leaves out the hyperfine field of that order, which would split it.", "The remaining notes are on the crystal's structure and ground state.", "In our tests on oxides, the gap in r²SCAN with a U missed measured ones by 0.5 eV on average, and was about as often too wide as too narrow.", "r²SCAN+U can choose the wrong magnetic order, or give one to a crystal that really has none."], "caution": "Some of these results are doubtful; see the notes after them.", "structure": {"cell": {"a": 7.953, "b": 8.552, "c": 8.958, "alpha": 101.69, "beta": 114.37, "gamma": 90.38}, "sites": [["Sr", "2i", 0.1133, 0.3019, 0.4216], ["Sr", "2i", 0.2969, 0.7985, 0.4252], ["Fe", "2i", 0.1852, 0.426, 0.8345], ["Fe", "2i", 0.3329, 0.0766, 0.1647], ["P", "2i", 0.049, 0.7456, -0.0011], ["P", "2i", 0.2686, 0.0439, 0.7597], ["P", "2i", 0.4768, 0.4361, 0.2307], ["O", "2i", 0.0093, 0.6488, 0.1077], ["O", "2i", 0.1466, 0.8992, 0.6292], ["O", "2i", 0.1256, 0.2049, 0.1352], ["O", "2i", 0.1433, 0.6551, 0.8943], ["O", "2i", 0.1738, 0.8908, 0.1342], ["O", "2i", 0.1892, 0.1988, 0.7096], ["O", "2i", 0.2916, 0.0393, 0.936], ["O", "2i", 0.3239, 0.4843, 0.7076], ["O", "2i", 0.3792, 0.4098, 0.0398], ["O", "2i", 0.3768, 0.5311, 0.3236], ["O", "2i", 0.4629, 0.0501, 0.7546], ["O", "2i", 0.4932, 0.7346, 0.7277], ["F", "2i", 0.0421, 0.5835, 0.3933], ["F", "2i", 0.3481, 0.1057, 0.4158]], "relaxed_in": "r²SCAN+U (U = 2.5 eV on Fe)", "starting_structure": "a calculated one from the Materials Project"}, "values": {"sites": {"Sr1": {"Vzz_1e21_V_per_m2": -4.34, "asymmetry": 0.49, "isotope": "87Sr", "quadrupole_coupling_size_MHz": 32.0, "highest_NQR_line_MHz": 5.23}, "Sr2": {"Vzz_1e21_V_per_m2": -3.29, "asymmetry": 0.74, "isotope": "87Sr", "quadrupole_coupling_size_MHz": 24.3, "highest_NQR_line_MHz": 3.86}, "Fe1": {"Vzz_1e21_V_per_m2": -1.63, "asymmetry": 0.72}, "Fe2": {"Vzz_1e21_V_per_m2": -1.46, "asymmetry": 0.24}, "P1": {"Vzz_1e21_V_per_m2": -1.55, "asymmetry": 0.42}, "P2": {"Vzz_1e21_V_per_m2": -2.22, "asymmetry": 0.68}, "P3": {"Vzz_1e21_V_per_m2": -2.96, "asymmetry": 0.58}, "O1": {"Vzz_1e21_V_per_m2": 9.04, "asymmetry": 0.21, "Vzz_axis": "towards a neighbouring P", "isotope": "17O", "quadrupole_coupling_size_MHz": 5.6, "highest_NQR_line_MHz": 1.67}, "O2": {"Vzz_1e21_V_per_m2": 7.51, "asymmetry": 0.07, "Vzz_axis": "towards a neighbouring P", "isotope": "17O", "quadrupole_coupling_size_MHz": 4.65, "highest_NQR_line_MHz": 1.39}, "O3": {"Vzz_1e21_V_per_m2": 10.1, "asymmetry": 0.39, "Vzz_axis": "at 12° to its shortest bond (to P)", "isotope": "17O", "quadrupole_coupling_size_MHz": 6.25, "highest_NQR_line_MHz": 1.82}, "O4": {"Vzz_1e21_V_per_m2": 9.0, "asymmetry": 0.23, "Vzz_axis": "towards a neighbouring P", "isotope": "17O", "quadrupole_coupling_size_MHz": 5.57, "highest_NQR_line_MHz": 1.65}, "O5": {"Vzz_1e21_V_per_m2": 9.45, "asymmetry": 0.56, "Vzz_axis": "at 13° to its shortest bond (to P)", "isotope": "17O", "quadrupole_coupling_size_MHz": 5.85, "highest_NQR_line_MHz": 1.66}, "O6": {"Vzz_1e21_V_per_m2": 7.77, "asymmetry": 0.34, "Vzz_axis": "towards a neighbouring P", "isotope": "17O", "quadrupole_coupling_size_MHz": 4.81, "highest_NQR_line_MHz": 1.41}, "O7": {"Vzz_1e21_V_per_m2": 10.3, "asymmetry": 0.08, "Vzz_axis": "towards a neighbouring P", "isotope": "17O", "quadrupole_coupling_size_MHz": 6.36, "highest_NQR_line_MHz": 1.91}, "O8": {"Vzz_1e21_V_per_m2": 8.26, "asymmetry": 0.17, "Vzz_axis": "towards a neighbouring P", "isotope": "17O", "quadrupole_coupling_size_MHz": 5.11, "highest_NQR_line_MHz": 1.52}, "O9": {"Vzz_1e21_V_per_m2": 9.92, "asymmetry": 0.13, "Vzz_axis": "towards a neighbouring P", "isotope": "17O", "quadrupole_coupling_size_MHz": 6.14, "highest_NQR_line_MHz": 1.84}, "O10": {"Vzz_1e21_V_per_m2": 7.54, "asymmetry": 0.12, "Vzz_axis": "towards a neighbouring P", "isotope": "17O", "quadrupole_coupling_size_MHz": 4.67, "highest_NQR_line_MHz": 1.4}, "O11": {"Vzz_1e21_V_per_m2": 9.18, "asymmetry": 0.93, "Vzz_axis": "at 29° to its shortest bond (to P)", "isotope": "17O", "quadrupole_coupling_size_MHz": 5.68, "highest_NQR_line_MHz": 1.52}, "O12": {"Vzz_1e21_V_per_m2": 9.51, "asymmetry": 0.92, "Vzz_axis": "at 28° to its shortest bond (to P)", "isotope": "17O", "quadrupole_coupling_size_MHz": 5.88, "highest_NQR_line_MHz": 1.58}, "F1": {"Vzz_1e21_V_per_m2": 4.31, "asymmetry": 0.26}, "F2": {"Vzz_1e21_V_per_m2": 3.05, "asymmetry": 0.08}}}, "ground_state": {"method": "r²SCAN+U", "program": "dft", "energy_above_hull_meV_per_atom": 35, "magnetic_order": "antiferromagnetic"}, "notes_on_the_results": {"notes": ["By Löwdin's projections, O3's p orbital along the axis of Vzz holds 1.55 electrons, and the two across it 1.77 each on average; O7's p orbital along the axis of Vzz holds 1.57 electrons, and the two across it 1.80 each on average; O9's p orbital along the axis of Vzz holds 1.58 electrons, and the two across it 1.79 each on average. These counts move charge from anions to cations, so they compare only between sites with like neighbours, and to about 0.03 electron. In our tests such counts followed large changes of a gradient, but not always those of about 10%.", "Where the asymmetry is near 1, Vzz's sign and axis say little.", "The remaining notes are on the crystal's structure and ground state.", "The electrons with a U may settle in several states, and this is the lowest that a search found in this cell."]}, "run_times": {"this_property": ["r²SCAN+U single point with electric field gradients (84 atoms, 90 k-points, spin-polarised): 4.5 min on 32 vCPUs (AMD EPYC).", "r²SCAN+U single point (84 atoms, 90 k-points, spin-polarised): 7.9 min on 32 vCPUs (AMD EPYC).", "Together these used 6.6 vCPU-hours."]}}